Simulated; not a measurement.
{"formula": "Rb2K2HgAs2", "space_group": "R-3m", "property": "orbital make-up of the electronic states", "method": {"name": "r²SCAN+rVV10, with Löwdin's projections of the states", "program": "our DFT code", "known_error": "In our tests on 61 crystals, our DFT code and VASP agreed within 0.05 eV on a centre and 1 point on a share nine times in ten, but another choice of orbitals often changes a share by 10 to 60% of itself, and typically moves a centre by 0.1 eV, or by 0.3 for an early metal's d and 0.7 for a metal's p."}, "notes": ["Our DFT code projects the states on free atoms' orbitals, made orthogonal by Löwdin's method, and our own script averages over energy, so counts and shares are approximate.", "A shell's centre is the mean energy of the middle 80% of its filled states, over all its element's atoms, and its marks are the means around their 10% and 90% points. Its count includes its share of the bonds, so a formally empty shell has one too.", "Energies are from the valence-band top, and states are counted down to −17 eV. A shell may have gaps between its marks, so its centre is a mean and needn't be a level. Weight in a distant band can pull a mark far out, and the centre too.", "The shares of the highest filled and the lowest empty state are means over any states that are degenerate with them. Those within 0.3 eV can differ, since a flatter band nearby can outweigh that state.", "These states are calculated without spin–orbit coupling, which would split Hg 5d and Rb 4p.", "The remaining notes are on the crystal's structure and ground state.", "Without spin–orbit coupling, a narrow gap in r²SCAN+rVV10 of a compound of Sb, Te, Hg or Tl can be too wide as well as too narrow."], "caution": "Some of these results are doubtful; see the notes after them.", "values": {"filled_shells": {"Rb 4p": {"electrons_per_atom": 6.0, "centre_eV": -11.82, "lower_mark_eV": -12.0, "upper_mark_eV": -11.7}, "K 3p": {"electrons_per_atom": 6.0, "centre_eV": -14.72, "lower_mark_eV": -14.8, "upper_mark_eV": -14.7}, "Hg 5d": {"electrons_per_atom": 9.9, "centre_eV": -7.06, "lower_mark_eV": -7.6, "upper_mark_eV": -6.8}, "As 4s": {"electrons_per_atom": 1.8, "centre_eV": -9.37, "lower_mark_eV": -10.4, "upper_mark_eV": -6.1}, "As 4p": {"electrons_per_atom": 4.6, "centre_eV": -0.86, "lower_mark_eV": -3.0, "upper_mark_eV": -0.1}}, "shares_within_0.3_eV_of_the_valence_band_top_percent": {"As 4p": 91, "Hg 5d": 2, "the rest": 7}, "shares_within_0.3_eV_of_the_conduction_band_bottom_percent": {"As 4s": 18, "As 4p": 12, "Hg 5d": 2, "the rest": 67}, "shares_of_the_highest_filled_state_percent": {"As 4p": 94, "Hg 5d": 2, "the rest": 4}, "shares_of_the_lowest_empty_state_percent": {"As 4s": 20, "As 4p": 7, "Hg 5d": 2, "the rest": 71}}, "structure": {"cell": {"a": 5.778, "c": 28.701}, "sites": [["Rb", "6c", 0, 0, 0.2064], ["K", "6c", 0, 0, 0.385], ["Hg", "3a", 0, 0, 0], ["As", "6c", 0, 0, 0.0864]], "relaxed_in": "r²SCAN+rVV10", "starting_structure": "a calculated one from the Open Quantum Materials Database"}, "ground_state": {"method": "r²SCAN+rVV10", "program": "our DFT code", "energy_above_hull_meV_per_atom": 4, "magnetic_order": "none"}, "notes_on_the_results": {"notes": ["The highest energy at which Rb 4p holds most of the states is −11.66 eV, and the next band begins 1.25 eV above that. The highest energy at which K 3p holds most of the states is −14.66 eV, and the next band begins 2.60 eV above that.", "The rest of the states lies in shells that aren't named, such as most elements' outer s, or in no orbital, as between the atoms. At the conduction-band bottom it is so large that the named shells are a poor description. Most metals' empty p shells aren't projected on, so their neighbours' counts and shares take in part of that weight."]}, "run_times": {"this_property": ["Our DFT code, r²SCAN+rVV10 single point with density of states (7 atoms, 6×6×6 k-mesh, 11×11×11 k-mesh for the density of states): 41 s on 16 vCPUs (Intel Xeon)."]}}